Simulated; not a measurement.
{"formula": "ZrV2", "space_group": "Fd-3m", "property": "sound speeds, the Debye temperature, and rough estimates of the thermal conductivity", "method": {"name": "Christoffel's equation for sound, starting from the crystal as relaxed in r²SCAN", "program": "dft", "in_general": "The elastic constants, from strained cells in the ground state's own method, give the speeds and the Debye temperature. Cahill's model gives the conductivity of a glass, and Slack's formula a rough one for the crystal, with no scattering calculated and the anharmonicity guessed from Poisson's ratio. In our test on 51 measured crystals, with r²SCAN's elastic constants, Slack's was typically off by a factor of 2.6, either way. The ground state's own program gives the stresses. Our own scripts fit the elastic constants to them, and apply the published formulas."}, "values": {"longitudinal_sound_speed_of_a_polycrystal_in_km/s": null, "shear_sound_speed_of_a_polycrystal_in_km/s": null, "Debye_mean_of_the_sound_speeds_in_km/s": null, "highest_sound_speed_in_any_direction_in_km/s": null, "lowest_sound_speed_in_any_direction_in_km/s": null, "acoustic_impedance_of_a_polycrystal_in_MRayl": null, "Debye_temperature_from_the_elastic_constants_in_K": null, "least_lattice_thermal_conductivity_at_300_K_by_Cahill's_model_in_W/(m_K)": null, "lattice_thermal_conductivity_at_300_K_by_Slack's_formula_in_W/(m_K)": null}, "structure": {"origin_choice": 2, "cell": {"a": 7.42}, "sites": [["Zr", "8a", 0.125, 0.125, 0.125], ["V", "16d", 0.5, 0.5, 0.5]], "relaxed_in": "r²SCAN", "starting_structure": "a measured one from the Crystallography Open Database"}, "notes_on_the_results": {"notes": ["Sound, from the elastic constants by the DFT code's r²SCAN: not settled. A strained cell lies 0.9 meV per atom higher than it would if its stress were linear in the strain, so the stresses give no reliable elastic constants. That can happen where a strain lets an open shell's orbitals or spins settle into another state, or where the crystal is near an instability."]}, "run_times": {"this_calculation": ["r²SCAN relaxation in a fixed cell for the elastic constants, 5 runs (6 atoms, 13×13×13 k-mesh, spin-polarised): from 47 s (1 step) to 10 min (3 steps) on 16 vCPUs, summing to 18 min."]}}